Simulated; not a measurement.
{"formula": "C14H12O2", "space_group": "P-1", "property": "relaxed structure and formation energy", "method": {"name": "r²SCAN+rVV10", "program": "dft", "known_error": "On molecular and organic crystals with hydrogen in our tests, none with a Hubbard U, it put 14 formation energies 0.1 eV per atom below their measured enthalpies, and made volumes 5% too small, on average. Its competing phases and elements may have used any of our builds. Put on one zero, their energies agreed within 0.13 meV per atom in nine of ten, but about one magnetic run in fifty ended in another state."}, "notes": ["The hull is built from a list of measured and predicted phases of these elements, in the same method. Most of those were relaxed by a learned potential and then loosely by DFT, which in a few left the potential's cell as it was.", "The formation energy leaves out zero-point energy, which matters with so much hydrogen.", "The cohesive energy is relative to free atoms, and not to free molecules.", "An organic compound can lie far above the hull and still keep, since its bonds change only over high barriers.", "The groups are judged by their atoms' distances, and leave out bonds to metals.", "A label such as C1 counts that element's sites, in the structure's order.", "The formation energy is relative to graphite, H₂ molecules and O₂ molecules.", "Our list of phases has no other structure of this formula, so none was compared.", "In a crystal of molecules, the gap in r²SCAN+rVV10 was typically 35 to 45% narrower than by G₀W₀ in our tests."], "values": {"formation_energy_eV_per_atom": -0.145, "energy_above_hull_meV_per_atom": 175, "cohesive_energy_eV_per_atom": 5.2, "band_gap_eV": 3.39, "gap_is_direct": false, "least_direct_gap_eV": 3.45, "density_g_per_cm3": 1.33, "volume_Å3_per_atom": 9.5, "magnetic_order": "none", "covalent_groups_of_non_metals_per_formula_unit": {"C14H12O2": 1}, "dimensions_of_bonding": 0, "is_polar": false, "nearest_neighbours_Å": {"C–H": 1.08, "C–O": 1.21, "C–C": 1.38}, "neighbours": {"C1, C2, C4, C5, C9, C10, C11, C13 and C14": "1 H at 1.08 Å and 2 C at 1.38 to 1.40 Å (C–C–C 119 to 121°)", "C3 and C12": "3 C at 1.40 to 1.50 Å", "C6": "3 H (2 at 1.09 and 1 at 1.10 Å) and 1 C at 1.50 Å", "C7": "2 C at 1.38 and 1.39 Å and 1 O at 1.40 Å", "C8": "2 O at 1.21 and 1.36 Å and 1 C at 1.48 Å", "H1, H2, H3, H4, H5, H6, H7, H8, H9, H10, H11 and H12": "1 C at 1.08 to 1.10 Å", "O1": "1 C at 1.21 Å", "O2": "2 C at 1.36 and 1.40 Å (118° apart)"}, "lowest_mixture_of_other_formulas": [{"formula": "C", "share_of_atoms": 0.429}, {"formula": "CH4", "space_group": "I-43m", "share_of_atoms": 0.357, "formation_energy_eV_per_atom": -0.258, "structure_is_from": "the Materials Project"}, {"formula": "H2O", "space_group": "R-3", "share_of_atoms": 0.214, "formation_energy_eV_per_atom": -1.067, "structure_is_from": "the Materials Project"}], "energy_above_that_mixture_meV_per_atom": 175}, "structure": {"cell": {"a": 8.138, "b": 8.837, "c": 8.893, "alpha": 77.83, "beta": 67.56, "gamma": 64.32}, "sites": [["C", "2i", 0.0122, 0.2898, 0.0841], ["C", "2i", 0.0404, 0.7772, 0.6302], ["C", "2i", 0.0462, 0.2972, 0.2242], ["C", "2i", 0.1027, 0.7912, 0.9122], ["C", "2i", 0.1561, 0.858, 0.6242], ["C", "2i", 0.169, 0.3859, 0.2202], ["C", "2i", 0.1848, 0.8649, 0.766], ["C", "2i", 0.2605, 0.1046, 0.7177], ["C", "2i", 0.3456, 0.8626, 0.1819], ["C", "2i", 0.3707, 0.334, 0.6765], ["C", "2i", 0.3741, 0.6955, 0.2315], ["C", "2i", 0.3965, 0.1671, 0.7291], ["C", "2i", 0.4605, 0.9314, 0.2007], ["C", "2i", 0.4843, 0.4027, 0.6973], ["H", "2i", 0.0155, 0.7737, 0.5198], ["H", "2i", 0.0771, 0.3477, -0.0299], ["H", "2i", 0.0793, 0.5163, 0.2541], ["H", "2i", 0.1273, 0.7979, 1.0216], ["H", "2i", 0.2217, 0.9158, 0.5108], ["H", "2i", 0.2475, 0.3252, 0.307], ["H", "2i", 0.2338, 0.9402, 0.1286], ["H", "2i", 0.2731, 0.3887, 0.0986], ["H", "2i", 0.2599, 0.4089, 0.6216], ["H", "2i", 0.284, 0.6423, 0.2168], ["H", "2i", 0.4412, 0.0602, 0.1595], ["H", "2i", 0.462, 0.5327, 0.6579], ["O", "2i", 0.1203, 0.1908, 0.6762], ["O", "2i", 0.3063, 0.9389, 0.765]], "relaxed_in": "r²SCAN+rVV10", "before_relaxation": {"source": "a measured one from the Crystallography Open Database", "space_group": "P-1", "cell": {"a": 8.149, "b": 9.052, "c": 9.299, "alpha": 76.99, "beta": 68.73, "gamma": 66.87}, "sites": [["C", "2i", 0.0191, 0.2817, 0.1023], ["C", "2i", 0.0452, 0.7751, 0.6257], ["C", "2i", 0.0471, 0.294, 0.236], ["C", "2i", 0.0941, 0.7993, 0.8958], ["C", "2i", 0.16, 0.856, 0.6211], ["C", "2i", 0.1715, 0.3822, 0.2336], ["C", "2i", 0.1822, 0.8676, 0.7568], ["C", "2i", 0.2516, 0.1052, 0.7243], ["C", "2i", 0.3506, 0.8574, 0.1884], ["C", "2i", 0.3599, 0.3323, 0.6915], ["C", "2i", 0.3795, 0.6957, 0.2315], ["C", "2i", 0.3867, 0.1698, 0.7368], ["C", "2i", 0.468, 0.9245, 0.2038], ["C", "2i", 0.4768, 0.3988, 0.7088], ["H", "2i", 0.024, 0.77, 0.535], ["H", "2i", 0.091, 0.328, 0.001], ["H", "2i", 0.0957, 0.4894, 0.2624], ["H", "2i", 0.115, 0.803, 0.988], ["H", "2i", 0.225, 0.908, 0.522], ["H", "2i", 0.2406, 0.3255, 0.3056], ["H", "2i", 0.241, 0.929, 0.151], ["H", "2i", 0.2573, 0.3878, 0.1311], ["H", "2i", 0.259, 0.397, 0.648], ["H", "2i", 0.298, 0.653, 0.218], ["H", "2i", 0.449, 0.035, 0.1694], ["H", "2i", 0.451, 0.513, 0.679], ["O", "2i", 0.1096, 0.1851, 0.6939], ["O", "2i", 0.3033, 0.9432, 0.7575]]}}, "measured": ["Measured at 299 K: a = 8.149 Å, b = 9.052 Å, c = 9.299 Å, α = 76.99°, β = 68.73° and γ = 66.87° (Acta Crystallographica E, 2007; COD 2214901). The relaxed volume is 9.1% smaller. In the measured cell, the relaxed fractional coordinates put every atom but H within 0.19 Å of its measured place, and every H within 0.35 Å. A measured place of H is often rough, above all where it was found with X-rays, which hardly see H and put it too near the atom that it is bonded to."], "notes_on_the_results": {"notes": ["DFT reaches this structure both by itself and after a learned potential has taken the relaxation's first steps. No distortion of lower symmetry was looked for, except any that an order of spins or orbitals brings, so the crystal may be unstable against one.", "Its volume ends 9% smaller than in the measured structure from which it began. The calculation leaves out thermal and zero-point expansion.", "The strongest bonds, judged by their lengths, form separate C₁₄H₁₂O₂ groups, and the shortest contact between those is H–H at 2.27 Å. Between atoms other than H it is C–O at 3.36 Å.", "No moments survive from a start with parallel spins.", "The band gap is indirect, from the zone-boundary point k = (0.5, 0.5, 0) to a point near k = (0.14, −0.21, 0.05). The least direct gap lies at a point near k = (0.28, −0.22, 0.07). Here k is in the reciprocal axes of the conventional cell."]}, "run_times": {"relaxation_and_ground_state": ["The learned potential PET-MAD, first guess at the structure, which DFT may not use (56 atoms): 28 s on 4 vCPUs (Intel Xeon).", "r²SCAN+rVV10 single point, 2 runs (56 atoms, 18 k-points, spin-polarised): 8 to 13 s each on 16 vCPUs (AMD EPYC).", "r²SCAN+rVV10 relaxation, 5 runs (56 atoms): from 9 s (3×3×3 k-mesh, 2 steps) to 22 s (80 k-points, 2 steps) on 16 vCPUs (AMD EPYC), summing to 79 s.", "r²SCAN+rVV10 single point with band energies, 3 runs (56 atoms, 3×3×3 k-mesh): from 15 s (bands at 30 k-points) to 26 s (bands at 108 k-points) on 16 vCPUs (AMD EPYC), summing to 58 s.", "Together these used 44 vCPU-minutes."]}}